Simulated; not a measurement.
{"formula": "HfZrNiSi2", "space_group": "C2/m", "property": "band gap", "method": {"name": "HSE06, without phonons or spin–orbit coupling", "program": "dft", "known_error": "In our tests HSE06 closed several narrow gaps, of up to 0.3 eV, and an optical one of 0.75 eV. A zero can also be false where the real crystal has a lower symmetry."}, "structure": {"cell": {"a": 9.725, "b": 3.874, "c": 9.448, "beta": 117.99}, "sites": [["Hf", "4i", 0.1891, 0, 0.1028], ["Zr", "4i", 0.0032, 0, 0.6769], ["Ni", "4i", 0.2816, 0, 0.6486], ["Si", "4i", 0.3529, 0, 0.4355], ["Si", "4i", 0.4807, 0, 0.1172]], "relaxed_in": "r²SCAN", "starting_structure": "a calculated one from the Open Quantum Materials Database"}, "values": {"band_gap_eV": 0.0}, "ground_state": {"method": "r²SCAN", "program": "dft", "energy_above_hull_meV_per_atom": 13, "band_gap_eV": 0.0, "band_gap_with_spin_orbit_eV": 0.0, "magnetic_order": "none"}, "run_times": {"this_property": ["HSE06 single point with band energies (10 atoms, 135 k-points, bands at 13 k-points): 40 s on 16 vCPUs (AMD EPYC)."]}}